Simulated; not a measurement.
{"material": "amorphous SiO₂/largely crystalline HfO₂ with an oxide layer of 75% Y and 25% Tl", "family": "dipole layers between amorphous silica and largely crystalline hafnia", "design": {"dopant": "Tl", "codopant": "Y", "share": 75}, "added_cations_1e14_per_cm2": {"Tl": 1.81, "Y": 5.44}, "method": "Learned potentials made this structure. NEP89 quenched the two films, and PET-MAD relaxed them, and then, with every mass set to 25 u, melted the middle of the stack at 5000 K, held it at 3200 K for 4.5 ps, cooled it to 1400 K in 9 ps and then to 100 K, and relaxed it. r²SCAN at 500 eV (PAW, Γ point, dipole correction) then relaxed it for up to 12 steps, towards 0.12 eV/Å. Atoms tagged 0 stayed where the potentials put them, and those tagged 2 moved as one body. The undoped stacks' and crystalline oxides' values were calculated beforehand in the DFT code, with the same PAW files. A threshold shift is the vacuum step of a blank, which is the same stack with a layer of HfO₂, less this stack's.", "check_against_measurements": "This method missed its check: for six elements, differences between mean shifts were 0.32 V off, where 0.25 was allowed and predicting no change gives 0.44. That supports a large change's direction, and not its size. The other quantities are unchecked. No measured shift was compared for Tl. Measured with Y alone, in other stacks: −0.14 V for 0.1 nm of its oxide, and −0.22 V for 0.7 nm (Zheng et al., IEEE Transactions on Electron Devices, 2022).", "limits": "There is no silicon channel, gate metal or fixed charge, and the layer was put at the interface by hand. The potentials have no explicit long-range electrostatics. PET-MAD's energies favour large dipoles more than r²SCAN's do, so it probably exaggerates differences between layers. The slab's free faces can set its gap. The melt's height is fixed by an assumed volume for each oxide, which the added thickness mostly repeats.", "note": "This is one small glass. Its step scatters from glass to glass by 0.6 to 1.2 V, depending on the layer, so only the mean of many is a prediction. A state's shares are as the DFT code divides it among the atoms, and another division would give other shares.", "zero_of_the_shifts": "The blank only adds HfO₂ to HfO₂, which should shift nothing, yet its vacuum step lies 0.26 ± 0.05 V from that of the stack with no layer, for an unknown cause. So the zero of these shifts is unsure by about that much, and those from the blank were mostly more negative than the measured ones.", "threshold_shift_of_all_cells_V": {"mean": -0.614, "standard_error": 0.071, "cells": 126, "mean_from_the_stack_with_no_layer": -0.345}, "r2SCAN": {"vacuum_step_hafnia_less_silica_eV": -0.633, "slab_gap_eV": 4.125, "highest_filled_state_shares": {"O": 0.95, "Si": 0.0, "Hf": 0.04, "Y": 0.0, "Tl": 0.0}, "lowest_empty_state_shares": {"O": 0.33, "Si": 0.02, "Hf": 0.02, "Y": 0.02, "Tl": 0.6}, "threshold_shift_V": -0.782, "largest_force_left_eV_per_angstrom": 0.127, "dopants": {"Tl": {"effective_coordination_number": 3.12, "oxygen_bond_angstrom": 2.683, "share_of_its_oxygens_on_Si": 0.5, "share_of_its_oxygens_on_Hf": 0.83}, "Y": {"effective_coordination_number": 5.6, "oxygen_bond_angstrom": 2.26, "share_of_its_oxygens_on_Si": 0.36, "share_of_its_oxygens_on_Hf": 0.8}}, "Si_O_Si_bridges": 42, "oxygens_on_one_Si": 12, "O_O_bonds": 0}, "structure_from_the_learned_potentials": {"cell_angstrom": [10.5, 10.5, 29.0], "elements": "O O O O O Si Si O Si Si Si O Si Si O O O Si O Si Si O O Si Si Si O O O O O Si O O O O O O O O Si O O O Si O O O O O O O O Si O O O Si Si O Si Si Si O Si O Si O O O O O Hf O O O Hf O Hf O O O O O O O Hf O O O Hf Hf O O O O Hf O O O O O O Hf Hf O Hf O Hf O O Hf O O Hf Hf O O Hf O Hf O Hf O Hf O Hf O O Hf O Hf O O Hf O O O O O O O Hf Hf O O Y O Y Y O Y O O O O Tl O Y Tl O Y", "tags": "101011000000111100101101001100010011001110100001010111001011010010110110211222221212112212212221212111111112222111222112211211122212121221211211111111111111111111", "positions_angstrom": [[8.982, 10.297, 14.639], [6.463, 9.793, 5.147], [7.207, 0.881, 16.527], [7.145, 3.904, 5.528], [4.237, 5.889, 16.916], [9.411, 0.777, 8.918], [5.062, 9.721, 5.985], [4.737, 3.018, 6.071], [2.286, 0.317, 6.065], [1.471, 7.931, 7.334], [6.609, 5.971, 8.42], [3.157, 4.156, 7.801], [0.966, 5.924, 11.32], [8.531, 5.742, 10.818], [1.393, 8.26, 8.95], [5.522, 4.206, 18.568], [5.326, 6.929, 8.046], [5.747, 4.28, 6.263], [10.034, 6.504, 10.711], [3.699, 2.698, 7.261], [1.259, 9.661, 9.779], [2.568, 2.734, 9.954], [3.79, 0.089, 5.429], [5.558, 4.989, 17.102], [8.681, 3.822, 6.096], [6.807, 9.943, 8.414], [10.2, 10.096, 9.684], [1.952, 7.054, 11.926], [4.597, 8.189, 5.876], [6.177, 4.528, 7.814], [0.676, 4.201, 8.44], [3.479, 1.392, 9.611], [8.748, 3.639, 7.716], [8.982, 10.395, 5.208], [8.048, 5.8, 12.331], [7.142, 6.098, 9.954], [1.889, 9.407, 6.776], [8.011, 6.479, 7.7], [9.922, 2.134, 9.607], [7.789, 0.661, 8.934], [2.146, 4.107, 9.119], [4.516, 2.015, 8.48], [1.696, 0.568, 17.917], [9.978, 0.842, 7.424], [9.97, 1.032, 5.808], [5.452, 10.163, 7.524], [8.366, 7.775, 5.385], [0.666, 4.941, 12.57], [2.732, 6.909, 7.082], [1.563, 9.504, 11.391], [0.962, 0.732, 5.201], [1.247, 8.625, 16.558], [2.359, 0.252, 9.252], [8.198, 10.132, 16.047], [9.45, 2.54, 5.449], [2.49, 1.681, 6.938], [5.6, 9.681, 12.551], [7.912, 9.303, 5.726], [5.123, 9.728, 10.988], [6.252, 9.386, 9.857], [9.066, 6.73, 6.44], [4.922, 8.756, 13.791], [4.341, 6.862, 6.736], [4.889, 5.607, 5.831], [2.711, 8.439, 11.88], [9.337, 5.275, 5.758], [9.733, 3.614, 8.983], [4.442, 0.711, 10.734], [0.046, 7.358, 6.77], [2.023, 5.255, 10.238], [8.985, 4.304, 10.224], [7.828, 9.237, 7.36], [9.601, 9.387, 22.313], [0.278, 2.867, 17.597], [4.271, 9.509, 20.276], [0.214, 0.638, 22.033], [6.932, 7.637, 23.404], [5.781, 2.387, 23.843], [4.342, 2.386, 22.323], [2.973, 9.379, 23.786], [1.329, 3.693, 15.032], [0.529, 5.888, 23.849], [0.34, 5.738, 16.684], [5.782, 5.891, 23.843], [9.389, 10.245, 17.248], [6.968, 2.132, 19.048], [6.933, 4.138, 23.409], [2.972, 5.882, 23.797], [9.218, 7.547, 18.034], [0.214, 4.136, 22.036], [9.598, 2.388, 22.316], [2.215, 6.6, 17.048], [2.936, 0.636, 21.838], [5.462, 4.136, 22.027], [2.973, 2.378, 23.802], [1.747, 9.595, 19.914], [9.6, 5.888, 22.312], [4.359, 2.217, 20.248], [0.529, 2.385, 23.853], [5.864, 3.772, 16.07], [10.177, 7.465, 13.989], [6.775, 6.087, 16.958], [1.334, 7.399, 18.835], [3.536, 4.073, 19.538], [8.897, 5.839, 17.037], [3.616, 8.188, 17.812], [0.342, 3.974, 19.322], [5.463, 7.634, 22.018], [4.344, 5.884, 22.323], [2.939, 7.624, 21.837], [8.22, 2.391, 23.781], [3.032, 7.904, 19.781], [7.566, 8.634, 15.94], [3.958, 6.011, 20.181], [1.681, 7.633, 23.422], [1.68, 4.132, 23.429], [8.189, 4.137, 21.824], [1.811, 2.692, 19.937], [0.54, 5.622, 14.541], [8.189, 0.642, 21.824], [6.93, 0.638, 23.406], [9.596, 5.524, 20.13], [0.326, 9.137, 18.464], [8.22, 9.388, 23.774], [1.856, 2.355, 16.39], [3.278, 8.798, 13.366], [8.121, 7.667, 19.705], [2.937, 4.125, 21.845], [0.53, 9.385, 23.85], [4.346, 9.384, 22.315], [2.17, 6.528, 15.065], [1.682, 0.634, 23.424], [7.025, 6.0, 19.791], [0.217, 7.638, 22.028], [7.57, 4.132, 19.799], [5.782, 9.387, 23.836], [8.221, 5.891, 23.776], [3.411, 2.938, 17.753], [8.191, 7.635, 21.821], [9.494, 9.211, 20.095], [8.577, 4.148, 18.035], [5.46, 0.638, 22.022], [5.178, 2.094, 17.083], [2.783, 0.866, 19.624], [5.774, 7.411, 13.836], [4.516, 0.458, 18.183], [5.726, 8.028, 17.026], [9.406, 2.66, 20.086], [6.083, 0.299, 19.8], [3.099, 10.034, 16.456], [2.001, 4.978, 18.592], [0.411, 9.389, 14.656], [3.887, 1.557, 15.758], [4.853, 9.296, 15.322], [6.73, 8.854, 18.923], [3.964, 8.577, 10.852], [1.854, 2.524, 12.927], [8.787, 5.478, 15.068], [8.874, 1.802, 17.996], [7.471, 3.565, 13.911], [1.498, 0.712, 15.233], [7.972, 7.24, 13.947]]}, "structure_after_r2SCAN": {"cell_angstrom": [10.5, 10.5, 29.0], "elements": "O O O O O Si Si O Si Si Si O Si Si O O O Si O Si Si O O Si Si Si O O O O O Si O O O O O O O O Si O O O Si O O O O O O O O Si O O O Si Si O Si Si Si O Si O Si O O O O O Hf O O O Hf O Hf O O O O O O O Hf O O O Hf Hf O O O O Hf O O O O O O Hf Hf O Hf O Hf O O Hf O O Hf Hf O O Hf O Hf O Hf O Hf O Hf O O Hf O Hf O O Hf O O O O O O O Hf Hf O O Y O Y Y O Y O O O O Tl O Y Tl O Y", "tags": "101011000000111100101101001100010011001110100001010111001011010010110110211222221212112212212221212111111112222111222112211211122212121221211211111111111111111111", "positions_angstrom": [[8.892, 10.712, 14.327], [6.463, 9.793, 5.147], [7.241, 0.98, 16.407], [7.145, 3.904, 5.528], [4.499, 5.977, 16.626], [9.407, 0.779, 8.92], [5.062, 9.721, 5.985], [4.737, 3.018, 6.071], [2.286, 0.317, 6.065], [1.471, 7.931, 7.334], [6.609, 5.971, 8.42], [3.157, 4.156, 7.801], [0.942, 5.998, 11.219], [8.541, 5.762, 10.785], [1.397, 8.286, 8.944], [5.861, 4.304, 18.142], [5.326, 6.929, 8.046], [5.747, 4.28, 6.263], [10.008, 6.572, 10.597], [3.699, 2.698, 7.261], [1.264, 9.686, 9.78], [2.589, 2.778, 9.98], [3.79, 0.089, 5.429], [5.808, 5.034, 16.638], [8.681, 3.822, 6.096], [6.807, 9.943, 8.414], [10.198, 10.105, 9.693], [1.901, 7.115, 11.896], [4.597, 8.189, 5.876], [6.177, 4.528, 7.814], [0.676, 4.201, 8.44], [3.474, 1.419, 9.623], [8.748, 3.639, 7.716], [8.982, 10.395, 5.208], [8.083, 5.74, 12.298], [7.134, 6.096, 9.946], [1.889, 9.407, 6.776], [8.011, 6.479, 7.7], [9.916, 2.139, 9.602], [7.784, 0.666, 8.927], [2.153, 4.135, 9.118], [4.516, 2.015, 8.48], [1.861, 0.578, 17.568], [9.978, 0.842, 7.424], [9.97, 1.032, 5.808], [5.452, 10.163, 7.524], [8.366, 7.775, 5.385], [0.587, 4.975, 12.4], [2.732, 6.909, 7.082], [1.597, 9.549, 11.384], [0.962, 0.732, 5.201], [1.393, 8.63, 16.251], [2.337, 0.299, 9.244], [8.218, 10.324, 15.74], [9.45, 2.54, 5.449], [2.49, 1.681, 6.938], [5.687, 9.667, 12.44], [7.912, 9.303, 5.726], [5.126, 9.71, 10.924], [6.261, 9.343, 9.818], [9.066, 6.73, 6.44], [5.036, 8.777, 13.677], [4.341, 6.862, 6.736], [4.889, 5.607, 5.831], [2.729, 8.464, 11.873], [9.337, 5.275, 5.758], [9.737, 3.619, 8.978], [4.453, 0.696, 10.696], [0.046, 7.358, 6.77], [2.037, 5.36, 10.15], [9.0, 4.322, 10.205], [7.828, 9.237, 7.36], [9.89, 9.486, 21.925], [0.525, 2.875, 17.288], [4.512, 9.603, 19.884], [0.502, 0.737, 21.646], [7.221, 7.736, 23.016], [6.07, 2.486, 23.456], [4.63, 2.484, 21.936], [3.262, 9.478, 23.398], [1.295, 3.639, 14.681], [0.818, 5.987, 23.461], [0.506, 5.751, 16.574], [6.07, 5.99, 23.456], [9.575, 10.322, 16.774], [7.356, 2.275, 18.979], [7.222, 4.237, 23.021], [3.26, 5.981, 23.409], [9.473, 7.747, 17.706], [0.503, 4.235, 21.649], [9.887, 2.487, 21.928], [2.409, 6.625, 16.763], [3.225, 0.735, 21.45], [5.75, 4.234, 21.64], [3.261, 2.477, 23.414], [1.99, 9.658, 19.6], [9.888, 5.987, 21.924], [4.649, 2.294, 19.839], [0.818, 2.484, 23.465], [5.977, 3.801, 15.598], [10.106, 7.475, 13.977], [7.007, 6.14, 16.27], [1.555, 7.472, 18.566], [3.896, 4.148, 19.085], [9.064, 5.878, 16.984], [3.781, 8.266, 17.436], [0.675, 4.041, 18.938], [5.752, 7.733, 21.63], [4.633, 5.983, 21.935], [3.228, 7.722, 21.45], [8.509, 2.49, 23.393], [3.282, 7.986, 19.423], [7.698, 8.792, 15.619], [4.306, 6.096, 19.799], [1.97, 7.732, 23.035], [1.968, 4.232, 23.041], [8.478, 4.236, 21.436], [2.155, 2.766, 19.523], [0.58, 5.61, 14.392], [8.478, 0.741, 21.436], [7.219, 0.737, 23.019], [9.886, 5.525, 19.684], [0.584, 9.204, 18.13], [8.509, 9.487, 23.386], [1.993, 2.367, 15.983], [3.372, 8.814, 13.329], [8.332, 7.944, 19.313], [3.225, 4.224, 21.457], [0.819, 9.484, 23.463], [4.635, 9.483, 21.927], [2.295, 6.438, 14.828], [1.97, 0.732, 23.037], [7.565, 6.157, 18.838], [0.506, 7.737, 21.641], [7.876, 4.208, 19.416], [6.07, 9.486, 23.449], [8.51, 5.99, 23.388], [3.636, 3.078, 17.225], [8.48, 7.734, 21.434], [9.724, 9.428, 19.716], [8.808, 4.04, 17.664], [5.748, 0.736, 21.634], [5.247, 2.078, 16.45], [3.012, 0.914, 19.253], [5.776, 7.386, 13.804], [4.625, 0.605, 17.769], [5.887, 8.055, 16.736], [9.788, 2.73, 19.77], [6.227, 0.51, 19.36], [3.15, 10.02, 16.021], [2.33, 5.077, 18.275], [0.174, 9.487, 14.588], [3.913, 1.54, 15.222], [5.078, 9.452, 15.144], [6.91, 9.036, 18.542], [3.956, 8.572, 10.806], [0.887, 2.295, 12.648], [9.053, 5.269, 15.005], [9.174, 1.806, 17.819], [7.936, 3.347, 13.688], [1.503, 0.71, 14.894], [7.925, 6.956, 14.062]]}, "run_times": ["melt and quench of 2 cells with the learned potential PET-MAD, 64 runs (162 atoms): 1,993 to 5,493 s each on 4 vCPUs (AMD EPYC, Intel Xeon).", "r²SCAN relaxation, 126 runs (162 atoms): 98 to 1,571 s each on 16 vCPUs (AMD EPYC, Intel Xeon).", "HSE06 single point, 3 runs (162 atoms): 834 to 1,563 s each on 16 vCPUs (Intel Xeon)."]}